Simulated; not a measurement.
{"formula": "InSbS3", "space_group": "C2/m", "property": "infrared spectrum", "method": {"name": "r²SCAN+rVV10, from the harmonic vibrations at Γ and the Born charges, with the response to a field in r²SCAN", "program": "dft", "known_error": "In our tests of r²SCAN on 200 measured infrared and Raman lines of 41 crystals, half of the frequencies were within 1.6% and nine in ten within 7%, soft ones worst, but no intensity was compared with a measurement."}, "notes": ["By symmetry, the optical modes are 10Ag + 5Bg, seen in Raman spectra alone; and 4Au + 8Bu, seen in infrared spectra alone.", "Only a few kinds of bond are examined in naming a mode's motion, so it may also stretch others.", "The lines are at their harmonic, transverse frequencies, and a negative one is imaginary. Stability away from Γ wasn't calculated. Intensities are areas, averaged over directions and for a mole of the formula as it's written. A relative one has the largest as 100, and is null where symmetry forbids the line. Brackets give the direction of the field that is absorbed. Only the main shares of the kinetic energy are given.", "The values leave out spin–orbit coupling.", "The remaining notes are on the crystal's structure and ground state.", "The gap in r²SCAN+rVV10 is typically 20 to 30% too narrow, by our tests."], "caution": "Some of these results are doubtful; see the notes after them.", "values": {"infrared_active_lines": 12, "strongest_line_cm-1": null, "as_calculated_for_the_unstable_structure": {"strongest_line_cm-1": 110, "its_intensity_km_per_mol": 742, "total_intensity_km_per_mol": 2579, "highest_polar_longitudinal_frequency_cm-1": 324, "lines": [{"frequency_cm-1": -22, "symmetry": "Bg", "relative_intensity": null, "raman_active": true, "kinetic_energy": "Sb 82%"}, {"frequency_cm-1": 48, "symmetry": "Bg", "relative_intensity": null, "raman_active": true, "kinetic_energy": "S 82%, In 16%", "motion": "stretches Sb–S"}, {"frequency_cm-1": 51, "symmetry": "Au (∥ b)", "relative_intensity": 62, "raman_active": false, "kinetic_energy": "Sb 63%, In 26%", "motion": "stretches Sb–S"}, {"frequency_cm-1": 52, "symmetry": "Ag", "relative_intensity": null, "raman_active": true, "kinetic_energy": "In 48%, Sb 28%, S 24%"}, {"frequency_cm-1": 70, "symmetry": "Ag", "relative_intensity": null, "raman_active": true, "kinetic_energy": "Sb 59%, In 30%"}, {"frequency_cm-1": 75, "symmetry": "Bu (⊥ b)", "relative_intensity": 0, "raman_active": false, "kinetic_energy": "Sb 46%, In 44%"}, {"frequency_cm-1": 84, "symmetry": "Bg", "relative_intensity": null, "raman_active": true, "kinetic_energy": "In 58%, S 26%, Sb 16%"}, {"frequency_cm-1": 96, "symmetry": "Ag", "relative_intensity": null, "raman_active": true, "kinetic_energy": "In 43%, Sb 31%, S 26%"}, {"frequency_cm-1": 110, "symmetry": "Au (∥ b)", "relative_intensity": 100, "raman_active": false, "kinetic_energy": "S 72%, In 28%", "motion": "stretches Sb–S"}, {"frequency_cm-1": 133, "symmetry": "Ag", "relative_intensity": null, "raman_active": true, "kinetic_energy": "Sb 49%, In 33%, S 18%"}, {"frequency_cm-1": 148, "symmetry": "Bu (⊥ b)", "relative_intensity": 3, "raman_active": false, "kinetic_energy": "Sb 37%, In 36%, S 27%"}, {"frequency_cm-1": 179, "symmetry": "Bu (⊥ b)", "relative_intensity": 17, "raman_active": false, "kinetic_energy": "S 88%", "motion": "stretches In–S and Sb–S"}, {"frequency_cm-1": 192, "symmetry": "Ag", "relative_intensity": null, "raman_active": true, "kinetic_energy": "S 80%, In 15%", "motion": "stretches In–S"}, {"frequency_cm-1": 203, "symmetry": "Au (∥ b)", "relative_intensity": 2, "raman_active": false, "kinetic_energy": "S 100%", "motion": "stretches Sb–S"}, {"frequency_cm-1": 206, "symmetry": "Bg", "relative_intensity": null, "raman_active": true, "kinetic_energy": "S 100%", "motion": "stretches Sb–S"}, {"frequency_cm-1": 210, "symmetry": "Bu (⊥ b)", "relative_intensity": 93, "raman_active": false, "kinetic_energy": "S 75%", "motion": "stretches Sb–S and In–S"}, {"frequency_cm-1": 240, "symmetry": "Ag", "relative_intensity": null, "raman_active": true, "kinetic_energy": "S 88%"}, {"frequency_cm-1": 249, "symmetry": "Au (∥ b)", "relative_intensity": 18, "raman_active": false, "kinetic_energy": "S 88%", "motion": "stretches In–S"}, {"frequency_cm-1": 251, "symmetry": "Bg", "relative_intensity": null, "raman_active": true, "kinetic_energy": "S 89%", "motion": "stretches In–S"}, {"frequency_cm-1": 256, "symmetry": "Ag", "relative_intensity": null, "raman_active": true, "kinetic_energy": "S 91%", "motion": "stretches In–S"}, {"frequency_cm-1": 260, "symmetry": "Bu (⊥ b)", "relative_intensity": 4, "raman_active": false, "kinetic_energy": "S 87%", "motion": "stretches In–S"}, {"frequency_cm-1": 277, "symmetry": "Bu (⊥ b)", "relative_intensity": 0, "raman_active": false, "kinetic_energy": "S 90%", "motion": "stretches In–S"}, {"frequency_cm-1": 289, "symmetry": "Bu (⊥ b)", "relative_intensity": 43, "raman_active": false, "kinetic_energy": "S 74%", "motion": "stretches In–S and Sb–S"}, {"frequency_cm-1": 296, "symmetry": "Ag", "relative_intensity": null, "raman_active": true, "kinetic_energy": "S 85%", "motion": "stretches In–S"}, {"frequency_cm-1": 307, "symmetry": "Ag", "relative_intensity": null, "raman_active": true, "kinetic_energy": "S 89%", "motion": "stretches Sb–S"}, {"frequency_cm-1": 308, "symmetry": "Bu (⊥ b)", "relative_intensity": 5, "raman_active": false, "kinetic_energy": "S 91%", "motion": "stretches Sb–S and In–S"}, {"frequency_cm-1": 320, "symmetry": "Ag", "relative_intensity": null, "raman_active": true, "kinetic_energy": "S 87%", "motion": "stretches Sb–S and In–S"}]}}, "structure": {"cell": {"a": 18.943, "b": 3.984, "c": 6.471, "beta": 93.37}, "sites": [["In", "4i", 0.1053, 0, 0.0679], ["Sb", "4i", 0.4043, 0, 0.4342], ["S", "4i", 0.0165, 0, 0.7559], ["S", "4i", 0.1734, 0, 0.4185], ["S", "4i", 0.3317, 0, 0.0951]], "relaxed_in": "r²SCAN+rVV10", "starting_structure": "a calculated one from the Alexandria database"}, "ground_state": {"method": "r²SCAN+rVV10", "program": "dft", "energy_above_hull_meV_per_atom": 99, "magnetic_order": "none"}, "notes_on_the_results": {"notes": ["The second strongest line, at 210 cm⁻¹, is 93% as strong as the strongest, so a small error could make them change places. No line or strength counts as a value, since the structure is unstable.", "The Born charges, as means over directions and each element's atoms, are 3.10 for In, 4.03 for Sb and −2.37 for S. A line's dipole needn't follow from the mean Born charges, since their principal values run from 2.17 to 4.67 for In, from 2.04 to 6.84 for Sb and from −4.06 to −0.73 for S.", "An imaginary frequency means that in r²SCAN+rVV10 the crystal would distort along that vibration. Moving the atoms along the vibration at 22i cm⁻¹ would lower the space group to P-1.", "The remaining notes are on the crystal's structure and ground state.", "The crystal lies 99 meV per atom above another structure of this formula, one from the Materials Project in space group Pnma."]}, "run_times": {"this_property": ["r²SCAN+rVV10 finite-difference Γ-point phonons with their ground state (10 atoms, 60 k-points): 35 s on 16 vCPUs (AMD EPYC).", "r²SCAN DFPT permittivity and Born charges with their ground state (10 atoms, 60 k-points, further k-points of its own for the field's response): 17 s on 16 vCPUs (AMD EPYC).", "Together these used 14 vCPU-minutes."]}}